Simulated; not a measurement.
{"formula": "La2Ru2Ga2B", "space_group": "C2/m", "property": "plasma frequency and Fermi velocity", "method": {"name": "r²SCAN", "program": "The DFT code and BoltzTraP2 26.3.1", "known_error": "In our tests on 28 metals, its plasma frequencies missed the measured ones by 13% in the median and were mostly too high, most of all in the magnets Fe and FeSn, at 1.7 and 2.6 times the measured."}, "notes": ["BoltzTraP2 interpolated the bands from 2799 irreducible k-points. The sums over the Fermi surface are at 300 K, without spin–orbit coupling. The plasma frequency is Drude's, unscreened. All electrons are taken to have one mean free path λ, which isn't calculated. Correlations that make electrons heavier are left out."], "structure": {"cell": {"a": 10.938, "b": 4.475, "c": 7.578, "beta": 131.19}, "sites": [["La", "4i", 0.4425, 0, 0.1817], ["Ru", "4i", 0.2069, 0, 0.3191], ["Ga", "4i", 0.1654, 0, 0.61], ["B", "2a", 0, 0, 0]], "relaxed_in": "r²SCAN", "starting_structure": "a calculated one from the Alexandria database"}, "values": {"plasma_frequency_eV": 2.95, "rms_fermi_velocity_1e5_m_per_s": 3.21, "resistivity_times_mean_free_path_1e-16_ohm_m2": 19.2, "lowest_plasma_frequency_eV": 2.37, "highest_plasma_frequency_eV": 3.69, "resistivity_times_mean_free_path_along_best_axis_1e-16_ohm_m2": 13.5, "resistivity_times_mean_free_path_along_worst_axis_1e-16_ohm_m2": 26.2}, "ground_state": {"method": "r²SCAN", "program": "dft", "energy_above_hull_meV_per_atom": 38, "magnetic_order": "none"}, "notes_on_the_results": {"notes": ["The plasma frequency is 3.69 eV at 18° from the normal to the bc plane, 2.62 along b and 2.37 at 18° from c, with a root mean square of 2.95. On their own k-mesh, these sums have 0.64 states per eV and atom at the Fermi level.", "The resistivity times λ is 13.5 × 10⁻¹⁶ Ω m² at 17° from [101], 22.7 along b and 26.2 at 9° from [10−1], with a harmonic mean of 19.2."]}, "run_times": {"this_property": ["r²SCAN single point with band energies, 8 runs (7 atoms, 360 k-points): from 12 s (bands at 152 k-points) to 25 s (bands at 1,399 k-points) on 16 vCPUs (AMD EPYC), summing to 2.1 min.", "BoltzTraP2, band interpolation and Boltzmann transport, 4 runs (7 atoms, 6 bands): from 3 s (152 irreducible k-points) to 38 s (2,799 irreducible k-points) on 4 vCPUs (AMD EPYC), summing to 51 s.", "Together these used 38 vCPU-minutes."]}}